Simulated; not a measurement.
{"formula": "Hf6PdSb2", "space_group": "P-62m", "property": "Bader charges", "method": {"name": "r²SCAN, with Bader's analysis of the density", "program": "our DFT code", "known_error": "In our tests on over 100 crystals, our DFT code's and VASP's mean charges of an element differed by 0.01 e in the median, and by about 0.3 e at most, in perchlorates, where our DFT code's match a calculation with all the electrons."}, "notes": ["Sites are numbered by element in the order of the structure's list, and are given only where an element's atoms differ by 0.05 e or more.", "A Bader charge is not an oxidation state: in a salt it's usually smaller, and in an alloy it also counts how the atoms share the space.", "Our own script averages the atoms' charges, and gives any maximum of the density on a bond between two like atoms of a non-metal or metalloid to those atoms.", "Electrons between the atoms, as in an electride, count as an atom's unless the density has a maximum there.", "The values leave out spin–orbit coupling."], "values": {"mean_charges_e": {"Hf": 1.0, "Pd": -2.32, "Sb": -1.84}, "charges_of_unlike_sites_e": {"Hf1": 0.92, "Hf2": 1.08}, "mean_basin_volumes_Å3": {"Hf": 17.8, "Pd": 24.5, "Sb": 29.4}}, "structure": {"cell": {"a": 7.763, "c": 3.64}, "sites": [["Hf", "3f", 0.4029, 0, 0], ["Hf", "3g", 0.7489, 0, 0.5], ["Pd", "1a", 0, 0, 0], ["Sb", "2d", "1/3", "2/3", 0.5]], "relaxed_in": "r²SCAN", "starting_structure": "a calculated one from the Alexandria database"}, "ground_state": {"method": "r²SCAN", "program": "our DFT code", "energy_above_hull_meV_per_atom": 0, "magnetic_order": "none"}, "run_times": {"this_property": ["Our DFT code, r²SCAN single point with Bader charges (9 atoms, 686 k-points): 53 s on 4 vCPUs (AMD EPYC)."]}}